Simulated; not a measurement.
{"formula": "CaAlSiN3", "space_group": "Cc", "property": "cell", "units": {"volume": "Å³ per atom", "a": "Å", "b": "Å", "c": "Å", "β": "degrees"}, "notes": ["A calculated cell leaves out zero-point and thermal expansion, unless its method names them.", "Al and Si are usually mixed on one site. Here they are ordered, in Cc.", "A method without structure_from relaxed the crystal itself. Its time sums all of its runs on this crystal, with any search of magnetic orders. A method with structure_from starts from that ground state, whose runs its time leaves out, and so does one with relaxed_again_from, which then relaxes the crystal by its own method. Runs on elements and free atoms, which many crystals share, are mostly left out too. Machines differ, so like runs' times can differ severalfold. K-points are counted before symmetry."], "calculated": {"the local density approximation": [{"method": "LDA", "program": "our DFT code", "values": {"volume": 11.39, "a": 9.784, "b": 5.601, "c": 4.988, "β": 90.16}, "vCPU_hours": 0.074, "longest_run": "Our DFT code, LDA single point (12 atoms, 300 k-points): 17 s on 4 vCPUs (AMD EPYC)"}], "GGAs": [{"method": "AM05", "program": "VASP 6.6.1", "values": {"volume": 11.7, "a": 9.866, "b": 5.654, "c": 5.035, "β": 90.13}}, {"method": "BLYP", "program": "our DFT code", "values": {"volume": 12.13, "a": 9.959, "b": 5.723, "c": 5.109, "β": 90.05}, "vCPU_hours": 0.063, "longest_run": "Our DFT code, BLYP single point with band energies (12 atoms, 72 k-points, bands at 122 k-points): 15 s on 4 vCPUs (AMD EPYC)"}, {"method": "PBE", "program": "VASP 6.6.1", "values": {"volume": 11.92, "a": 9.915, "b": 5.69, "c": 5.071, "β": 90.1}}, {"method": "PBE", "program": "our DFT code", "values": {"volume": 11.93, "a": 9.919, "b": 5.691, "c": 5.073, "β": 90.1}, "vCPU_hours": 0.072, "longest_run": "Our DFT code, PBE single point with band energies (12 atoms, 72 k-points, bands at 122 k-points): 16 s on 4 vCPUs (AMD EPYC)"}, {"method": "PBEsol", "program": "our DFT code", "values": {"volume": 11.68, "a": 9.861, "b": 5.651, "c": 5.032, "β": 90.13}, "vCPU_hours": 0.073, "longest_run": "Our DFT code, PBEsol single point with band energies (12 atoms, 72 k-points, bands at 122 k-points): 16 s on 4 vCPUs (AMD EPYC)"}, {"method": "PBEsol", "program": "VASP 6.6.1", "values": {"volume": 11.69, "a": 9.861, "b": 5.652, "c": 5.033, "β": 90.14}}, {"method": "revPBE", "program": "our DFT code", "values": {"volume": 12.12, "a": 9.966, "b": 5.722, "c": 5.101, "β": 90.07}, "vCPU_hours": 0.078, "longest_run": "Our DFT code, revPBE single point with band energies (12 atoms, 72 k-points, bands at 122 k-points): 16 s on 4 vCPUs (AMD EPYC)"}, {"method": "RPBE", "program": "our DFT code", "values": {"volume": 12.18, "a": 9.981, "b": 5.732, "c": 5.111, "β": 90.07}, "vCPU_hours": 0.078, "longest_run": "Our DFT code, RPBE single point with band energies (12 atoms, 72 k-points, bands at 122 k-points): 17 s on 4 vCPUs (AMD EPYC)"}], "GGAs with dispersion forces": [{"method": "BEEF-vdW", "program": "VASP 6.6.1", "values": {"volume": 11.93, "a": 9.908, "b": 5.691, "c": 5.076, "β": 90.09}}, {"method": "optB86b-vdW", "program": "VASP 6.6.1", "values": {"volume": 11.79, "a": 9.88, "b": 5.667, "c": 5.052, "β": 90.15}}, {"method": "optB88-vdW", "program": "VASP 6.6.1", "values": {"volume": 11.82, "a": 9.885, "b": 5.673, "c": 5.059, "β": 90.13}}, {"method": "PBE+D3", "program": "our DFT code", "values": {"volume": 11.66, "a": 9.846, "b": 5.649, "c": 5.033, "β": 90.15}, "vCPU_hours": 0.072, "longest_run": "Our DFT code, PBE+D3 single point with band energies (12 atoms, 72 k-points, bands at 122 k-points): 15 s on 4 vCPUs (AMD EPYC)"}, {"method": "rev-vdW-DF2", "program": "VASP 6.6.1", "values": {"volume": 11.79, "a": 9.882, "b": 5.668, "c": 5.053, "β": 90.15}}, {"method": "revPBE+D3", "program": "our DFT code", "values": {"volume": 11.59, "a": 9.823, "b": 5.639, "c": 5.022, "β": 90.18}, "vCPU_hours": 0.078, "longest_run": "Our DFT code, revPBE+D3 single point (12 atoms, 300 k-points): 16 s on 4 vCPUs (AMD EPYC)"}, {"method": "rVV10", "program": "VASP 6.6.1", "values": {"volume": 11.99, "a": 9.926, "b": 5.7, "c": 5.085, "β": 90.11}}, {"method": "vdW-DF-cx", "program": "VASP 6.6.1", "values": {"volume": 11.75, "a": 9.875, "b": 5.662, "c": 5.045, "β": 90.16}}, {"method": "vdW-DF2", "program": "VASP 6.6.1", "values": {"volume": 12.23, "a": 9.977, "b": 5.739, "c": 5.125, "β": 90.08}}, {"method": "vdW-DF3-opt2", "program": "VASP 6.6.1", "values": {"volume": 11.75, "a": 9.872, "b": 5.661, "c": 5.046, "β": 90.15}}], "meta-GGAs": [{"method": "LAK", "program": "VASP 6.6.1", "values": {"volume": 11.76, "a": 9.866, "b": 5.661, "c": 5.053, "β": 90.1}}, {"method": "MS2", "program": "VASP 6.6.1", "values": {"volume": 11.65, "a": 9.841, "b": 5.647, "c": 5.032, "β": 90.14}}, {"method": "OFR2", "program": "VASP 6.6.1", "values": {"volume": 11.71, "a": 9.861, "b": 5.654, "c": 5.04, "β": 90.14}}, {"method": "revTPSS", "program": "VASP 6.6.1", "values": {"volume": 11.8, "a": 9.89, "b": 5.667, "c": 5.053, "β": 90.15}}, {"method": "r²SCAN", "program": "our DFT code", "values": {"volume": 11.69, "a": 9.85, "b": 5.648, "c": 5.041, "β": 90.12}, "vCPU_hours": 0.11, "longest_run": "Our DFT code, r²SCAN single point (12 atoms, 256 k-points): 17 s on 4 vCPUs (AMD EPYC)"}, {"method": "r²SCAN", "program": "VASP 6.6.1", "values": {"volume": 11.67, "a": 9.845, "b": 5.646, "c": 5.037, "β": 90.13}}, {"method": "r²SCAN", "program": "ABINIT 10.8.3", "values": {"volume": 11.67, "a": 9.844, "b": 5.647, "c": 5.037, "β": 90.14}}, {"method": "r²SCAN+D3", "program": "our DFT code", "values": {"volume": 11.56, "a": 9.817, "b": 5.629, "c": 5.023, "β": 90.14}, "vCPU_hours": 0.097, "longest_run": "Our DFT code, r²SCAN+D3 relaxation (12 atoms, 72 k-points, 6 steps): 12 s on 4 vCPUs (AMD EPYC)"}, {"method": "r²SCAN+D4", "program": "our DFT code", "values": {"volume": 11.6, "a": 9.826, "b": 5.634, "c": 5.028, "β": 90.13}, "vCPU_hours": 0.12, "longest_run": "Our DFT code, r²SCAN+D4 single point with band energies (12 atoms, 72 k-points, bands at 122 k-points): 14 s on 16 vCPUs (AMD EPYC)"}, {"method": "r²SCAN+rVV10", "program": "our DFT code", "values": {"volume": 11.63, "a": 9.836, "b": 5.639, "c": 5.033, "β": 90.13}, "vCPU_hours": 0.12, "longest_run": "Our DFT code, r²SCAN+rVV10 single point (12 atoms, 72 k-points, spin-polarised): 11 s on 4 vCPUs (AMD EPYC)"}, {"method": "r²SCAN-L", "program": "VASP 6.6.1", "values": {"volume": 11.65, "a": 9.839, "b": 5.642, "c": 5.035, "β": 90.13}}, {"method": "SCAN", "program": "VASP 6.6.1", "values": {"volume": 11.62, "a": 9.83, "b": 5.637, "c": 5.031, "β": 90.12}}], "hybrid functionals": [{"method": "B3LYP", "program": "our DFT code", "values": {"volume": 11.83, "a": 9.882, "b": 5.674, "c": 5.063, "β": 90.07}, "vCPU_hours": 0.3, "longest_run": "Our DFT code, B3LYP relaxation (12 atoms, 24 k-points, 6 steps): 18 s on 16 vCPUs (AMD EPYC)"}, {"method": "HSE06", "program": "our DFT code", "values": {"volume": 11.66, "a": 9.848, "b": 5.646, "c": 5.033, "β": 90.11}, "vCPU_hours": 0.36, "longest_run": "Our DFT code, r²SCAN single point with band energies (12 atoms, 72 k-points, bands at 122 k-points): 29 s on 16 vCPUs (Intel Xeon)"}, {"method": "HSE06", "program": "VASP 6.6.1", "values": {"volume": 11.64, "a": 9.842, "b": 5.644, "c": 5.029, "β": 90.11}}, {"method": "HSE06+D3", "program": "our DFT code", "values": {"volume": 11.36, "a": 9.765, "b": 5.599, "c": 4.987, "β": 90.2}, "vCPU_hours": 0.31, "longest_run": "Our DFT code, HSE06+D3 relaxation (12 atoms, 24 k-points, 5 steps): 17 s on 16 vCPUs (Intel Xeon)"}, {"method": "HSEsol", "program": "our DFT code", "values": {"volume": 11.49, "a": 9.806, "b": 5.619, "c": 5.006, "β": 90.13}, "vCPU_hours": 0.65, "longest_run": "Our DFT code, HSEsol relaxation (12 atoms, 24 k-points, 5 steps): 72 s on 16 vCPUs (AMD EPYC)"}, {"method": "PBE0", "program": "our DFT code", "values": {"volume": 11.66, "a": 9.847, "b": 5.646, "c": 5.033, "β": 90.11}, "vCPU_hours": 0.3, "longest_run": "Our DFT code, PBE0 relaxation (12 atoms, 24 k-points, 4 steps): 21 s on 16 vCPUs (AMD EPYC)"}, {"method": "r²SCAN0", "program": "our DFT code", "values": {"volume": 11.53, "a": 9.81, "b": 5.623, "c": 5.017, "β": 90.13}, "vCPU_hours": 0.4, "longest_run": "Our DFT code, r²SCAN0 single point with band energies (12 atoms, 48 k-points, bands at 1 k-point): 33 s on 16 vCPUs (Intel Xeon)"}, {"method": "r²SCANh", "program": "our DFT code", "values": {"volume": 11.62, "a": 9.833, "b": 5.638, "c": 5.031, "β": 90.12}, "vCPU_hours": 0.26, "longest_run": "Our DFT code, r²SCANh relaxation (12 atoms, 24 k-points, 5 steps): 24 s on 16 vCPUs (AMD EPYC)"}]}, "notes_on_the_results": {"notes": ["The starting structure is a guess, made by putting its elements into the structure of NaSi2N3 from the Materials Project, with 12 atoms in the primitive cell."]}}